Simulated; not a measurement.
{"formula": "Rh4Ga21", "space_group": "Cmce", "property": "Bader charges", "method": {"name": "r²SCAN, with Bader's analysis of the density", "program": "our DFT code", "known_error": "In our tests on over 100 crystals, our DFT code's and VASP's mean charges of an element differed by 0.01 e in the median, and by about 0.3 e at most, in perchlorates, where our DFT code's match a calculation with all the electrons."}, "notes": ["Sites are numbered by element in the order of the structure's list, and are given only where an element's atoms differ by 0.05 e or more.", "A Bader charge is not an oxidation state: in a salt it's usually smaller, and in an alloy it also counts how the atoms share the space.", "Our own script averages the atoms' charges, and gives any maximum of the density on a bond between two like atoms of a non-metal or metalloid to those atoms.", "Electrons between the atoms, as in an electride, count as an atom's unless the density has a maximum there."], "values": {"mean_charges_e": {"Rh": -1.0, "Ga": 0.19}, "charges_of_unlike_sites_e": {"Ga1": 0.33, "Ga2": 0.32, "Ga3": 0.09, "Ga4": 0.17, "Ga5": 0.19, "Ga6": 0.12, "Ga7": 0.23}, "mean_basin_volumes_Å3": {"Rh": 18.4, "Ga": 16.4}}, "structure": {"cell": {"a": 39.87, "b": 6.467, "c": 6.47}, "sites": [["Rh", "8d", 0.0605, 0, 0], ["Rh", "8d", 0.1818, 0, 0], ["Ga", "4a", 0, 0, 0], ["Ga", "8d", 0.1207, 0, 0], ["Ga", "8d", 0.243, 0, 0], ["Ga", "16g", 0.0346, 0.1476, 0.3525], ["Ga", "16g", 0.0854, 0.1501, 0.65], ["Ga", "16g", 0.1528, 0.1466, 0.6457], ["Ga", "16g", 0.2031, 0.1569, 0.3427]], "relaxed_in": "r²SCAN", "starting_structure": "a calculated one from the Materials Project"}, "ground_state": {"method": "r²SCAN", "program": "our DFT code", "energy_above_hull_meV_per_atom": 0, "magnetic_order": "none"}, "run_times": {"this_property": ["Our DFT code, r²SCAN single point with Bader charges (50 atoms, 120 k-points): 2.3 min on 16 vCPUs (AMD EPYC)."]}}